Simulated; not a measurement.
{"formula": "Zr2RhGa8", "space_group": "P4/mmm", "property": "Bader charges", "method": {"name": "r²SCAN, with Bader's analysis of the density", "program": "our DFT code", "known_error": "In our tests on over 100 crystals, our DFT code's and VASP's mean charges of an element differed by 0.01 e in the median, and by about 0.3 e at most, in perchlorates, where our DFT code's match a calculation with all the electrons."}, "notes": ["Sites are numbered by element in the order of the structure's list, and are given only where an element's atoms differ by 0.05 e or more.", "A Bader charge is not an oxidation state: in a salt it's usually smaller, and in an alloy it also counts how the atoms share the space.", "Our own script averages the atoms' charges, and gives any maximum of the density on a bond between two like atoms of a non-metal or metalloid to those atoms.", "Electrons between the atoms, as in an electride, count as an atom's unless the density has a maximum there."], "structure": {"cell": {"a": 4.164, "c": 10.735}, "sites": [["Zr", "2g", 0, 0, 0.3144], ["Rh", "1a", 0, 0, 0], ["Ga", "2e", 0, 0.5, 0.5], ["Ga", "2h", 0.5, 0.5, 0.3103], ["Ga", "4i", 0, 0.5, 0.1275]], "relaxed_in": "r²SCAN", "starting_structure": "a calculated one from the Alexandria database"}, "values": {"mean_charges_e": {"Zr": 1.33, "Rh": -1.06, "Ga": -0.2}, "charges_of_unlike_sites_e": {"Ga1": -0.46, "Ga2": -0.45, "Ga3": 0.06}, "mean_basin_volumes_Å3": {"Zr": 14.9, "Rh": 18.8, "Ga": 17.2}}, "ground_state": {"method": "r²SCAN", "program": "our DFT code", "energy_above_hull_meV_per_atom": 14, "magnetic_order": "none"}, "run_times": {"this_property": ["Our DFT code, r²SCAN single point with Bader charges (11 atoms, 486 k-points): 38 s on 4 vCPUs (AMD EPYC)."]}}